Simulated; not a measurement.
{"formula": "Cs4ScNp3S8", "space_group": "R-3m", "property": "electric field gradients and quadrupole couplings", "method": {"name": "r²SCAN+rVV10", "program": "dft", "known_error": "In our tests on 74 crystals, none a known magnet or with a U, 83 quadrupole couplings lay typically 10% from the measured ones, but small ones can be far off, and in four salts with nearly degenerate d orbitals Fe's Mössbauer splittings were mostly 1.6 to 3 times too large."}, "notes": ["The gradients are for atoms at rest. Vzz is the tensor's principal value of largest size. A coupling is the size of eQVzz/h, for the isotope's tabulated quadrupole moment Q (Stone, IAEA, INDC(NDS)-0833, 2021). A site's number counts its element's sites in the structure's order.", "Spin–orbit coupling is left out, which can move the gradients at and beside Np. In our tests it moved some heavy elements' by next to nothing, and Bi's in Bi₂Se₃ by over half.", "The gradients are those of the magnetic state, whose order, uneven filling of the orbitals or slight distortion can give a site a gradient or an asymmetry that the structure's symmetry forbids. Where it makes a site's atoms differ, the largest is given. An NQR line leaves out the hyperfine field of that order, which would split it.", "The remaining notes are on the crystal's structure and ground state.", "A partly filled 5f shell has several states in r²SCAN, and a calculation can end in one that is up to 0.1 eV per atom above the lowest, with another gap and another ranking of the magnetic orders.", "The ground state's moments on neptunium are the spins alone, without the orbital moments that spin–orbit coupling brings. The real moments on neptunium, and their order, may be quite different, or they may vanish.", "r²SCAN puts the filled 5f levels of neptunium too high and the empty ones too low, so the real gap may be much wider than r²SCAN's.", "With spin–orbit coupling a gap in r²SCAN+rVV10 is usually too narrow, so it needn't be nearer the real one than the gap without.", "r²SCAN+rVV10 can choose the wrong magnetic order, or give one to a crystal that really has none."], "caution": "The crystal's structure or ground state is in some doubt; see the notes after the results.", "values": {"sites": {"Cs1": {"Vzz_1e21_V_per_m2": -14.3, "asymmetry": 0.0, "isotope": "133Cs", "quadrupole_coupling_size_MHz": 1.18, "highest_NQR_line_MHz": 0.253}, "Cs2": {"Vzz_1e21_V_per_m2": -18.2, "asymmetry": 0.12, "isotope": "133Cs", "quadrupole_coupling_size_MHz": 1.51, "highest_NQR_line_MHz": 0.323}, "Sc": {"Vzz_1e21_V_per_m2": 0.46, "asymmetry": 0.0, "Vzz_axis": "along c", "isotope": "45Sc", "quadrupole_coupling_size_MHz": 2.43, "highest_NQR_line_MHz": 0.52}, "Np": {"Vzz_1e21_V_per_m2": null}, "S1": {"Vzz_1e21_V_per_m2": 1.02, "asymmetry": 0.0, "isotope": "33S", "quadrupole_coupling_size_MHz": 1.71, "highest_NQR_line_MHz": 0.856}, "S2": {"Vzz_1e21_V_per_m2": 2.27, "asymmetry": 0.25, "isotope": "33S", "quadrupole_coupling_size_MHz": 3.8, "highest_NQR_line_MHz": 1.92}}}, "structure": {"cell": {"a": 8.208, "c": 23.984}, "sites": [["Cs", "3a", 0, 0, 0], ["Cs", "9e", 0.5, 0, 0], ["Sc", "3b", 0, 0, 0.5], ["Np", "9d", 0.5, 0, 0.5], ["S", "6c", 0, 0, 0.229], ["S", "18h", 0.1583, 0.8417, 0.5601]], "relaxed_in": "r²SCAN+rVV10", "starting_structure": "a calculated one from the Alexandria database"}, "ground_state": {"method": "r²SCAN+rVV10", "program": "dft", "energy_above_hull_meV_per_atom": 13, "magnetic_order": "ferromagnetic", "kind_of_order_is_decided_in_this_method": false}, "notes_on_the_results": {"notes": ["In 10²¹ V/m², Vzz comes out as +21.7 (asymmetry 0.24) at Np. That isn't given as a value, since the f shell may be partly filled, and this calculation can't be relied on for which of its orbitals are filled.", "The remaining notes are on the crystal's structure and ground state.", "The magnetic order is undecided, since the lowest states are too close to rank with confidence.", "The gap depends on the order: in r²SCAN+rVV10 and on the same k-points, another state, with opposed spins and no net moment, has a gap that is 0.12 eV wider."]}, "run_times": {"this_property": ["r²SCAN+rVV10 single point with electric field gradients (16 atoms, 98 k-points, spin-polarised): 2.2 min on 16 vCPUs (Intel Xeon)."]}}